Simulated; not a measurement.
{"formula": "ZrP2S6", "space_group": "P4_2/m", "property": "point defect", "of": {"defect": "Br on S's site", "site": ["S", "8k", 0.207, 0.3066, 0.1791]}, "method": {"name": "DD-RSH-CAM supercell at one k-point, with the atoms held where r²SCAN left them after a search in PBEsol, and corrected for its size", "program": "VASP 6.6.1, with our DFT code for the band gap and the permittivities, and pydefect 0.10.1 for the correction", "known_error": "Seventeen donors' levels were 0.19 eV from measured ones on average, but the six deeper than 0.1 eV were 0.4 off and the worst 1.7."}, "notes": ["VASP then ran DD-RSH-CAM on four of the defect's structures and on the perfect cell, with the atoms held. Those are the states that were stable in r²SCAN or might become so, and the hybrid hasn't tested any other charge. The valence-band top is the perfect cell's highest level, moved by r²SCAN's step from its k-point to the true top, and the gap of 3.0 eV is DD-RSH-CAM's by our DFT code. DD-RSH-CAM's share of exact exchange falls from 100% at short range to 18% at long range, which is the inverse of the crystal's electronic permittivity, and is half way between at 0.4 Å. Where a band edge is made of d levels whose shell isn't full, DD-RSH-CAM's gap can be far too wide: by 1 to 3 eV in the monoxides from MnO to NiO (Liu et al., 2020, J. Phys.: Condens. Matter 32, 015502). In our tests it is 0.7 eV too wide in TiO₂, whose shell is empty, and in LiCoO₂, whose cobalt has no moment, it is 6.5 eV where HSE06 gives 4.2.", "Only the nearest neighbours are listed, so longer bonds may be left out.", "The remaining notes are on the crystal's structure and ground state.", "The gap in r²SCAN is typically 20 to 30% too narrow, by our tests."], "caution": "Some of these results are doubtful; see the notes after them.", "values": {"host_band_gap_eV": 3.03, "stable_charges": [1, -1], "further_charges_may_be_stable": true, "transition_levels": [{"charges": "+1/-1", "above_valence_band_eV": 2.08, "below_conduction_band_eV": 0.95}]}, "structure": {"cell": {"a": 6.8, "c": 9.548}, "sites": [["Zr", "2e", 0, 0, 0.25], ["P", "4j", 0.0554, 0.3431, 0], ["S", "4j", 0.1807, 0.8405, 0], ["S", "8k", 0.207, 0.3066, 0.1791]], "relaxed_in": "r²SCAN", "starting_structure": "a calculated one from the Materials Project"}, "ground_state": {"method": "r²SCAN", "program": "our DFT code", "energy_above_hull_meV_per_atom": 0, "magnetic_order": "none"}, "notes_on_the_results": {"notes": ["Charges from +1 to −1 were calculated, in a supercell of 54 atoms whose images lie 9.6 Å apart. There, at one mean-value k-point, away from Γ, VASP relaxed ten defect structures with PBEsol, and then, with r²SCAN, the best at each charge that the defect held. A relaxation stops, often at its first step in the second functional, once it is predicted to gain under 4 meV more in the first or 8 meV in the second, and that gain is counted. One that runs out of steps may have up to 50 meV left. The size correction (after Kumagai and Oba) uses a static permittivity of 7.3 to 11.9 by axis. Of two sites it is on the one that is lowest at a charge of +1, by 0.18 eV in PBEsol. Its other charges were started only there, and on another site its levels may differ.", "As the Fermi level rises through the gap, the defect's charge goes from +1 to −1. (+1/−1) lies 2.08 eV above the valence-band top and 0.95 eV below the conduction-band bottom. It takes more than one electron at once, but there the charge 0 lies 0.09 eV higher, so near that a negative U isn't shown.", "Counting from the valence-band top, the study from r²SCAN's energies, in HSE06's gap of 2.5 eV, has (+1/0) at 1.68 eV; (0/−1) unsettled at 1.88 eV. That puts (+1/0) 0.82 eV below HSE06's conduction-band bottom. That study's energy at a charge of 0 isn't plain r²SCAN's, whose self-interaction tends to spread a carrier. The trapped electron's energy is taken from its orbital, as calculated in the same structure without that carrier. Not all of that study's levels are settled.", "At a charge of +1, it has 1 P at 2.29 Å, where S had 1 P at 2.01 Å. At a charge of −1, it has 1 Zr at 2.61 Å, 1 P at 2.86 Å and 2 S at 3.14 Å, where S had 1 P at 2.01 Å and 1 Zr at 2.61 Å, and lies 1.2 Å off the site.", "With self-interaction taken out, the study in r²SCAN traps an electron 0.82 eV from the conduction-band bottom, at a charge of 0. Methods can differ by half an eV or more on such a carrier, even on one structure.", "Another form of this crystal is 1 meV per atom lower, so this one may be unstable to a distortion that this supercell can't hold."]}, "run_times": {"this_property": ["Our DFT code, r²SCAN DFPT permittivity and Born charges with their ground state (18 atoms, 36 k-points, further k-points of its own for the field's response): 35 s on 16 vCPUs (AMD EPYC).", "Our DFT code, RPA@r²SCAN dielectric matrix at one q-point with its ground state (18 atoms, 2 k-points, 1,842 empty bands, 150 eV screening cutoff): 78 s on 16 vCPUs (AMD EPYC).", "Our DFT code, DD-RSH-CAM single point (18 atoms, 32 k-points): 96 s on 16 vCPUs (AMD EPYC).", "Our DFT code, DD-RSH-CAM's screened stand-in single point with band energies (18 atoms, 32 k-points, bands at 2 k-points): 2.2 min on 16 vCPUs (AMD EPYC).", "Our DFT code, r²SCAN single point (18 atoms, 36 k-points): 9 s on 4 vCPUs (AMD EPYC).", "Our DFT code, HSE06 single point with band energies (18 atoms, 32 k-points, bands at 2 k-points): 99 s on 16 vCPUs (AMD EPYC).", "Our DFT code, r²SCAN single point with band energies (18 atoms, 54 k-points, bands at 4 k-points): 12 s on 4 vCPUs (AMD EPYC).", "Our DFT code, r²SCAN DFPT Γ-point phonons, permittivity and Born charges with their ground state (18 atoms, 36 k-points, further k-points of its own for the field's response): 63 s on 16 vCPUs (AMD EPYC).", "pydefect, finite-size charge corrections, 28 runs: 2 to 4 s each on 4 vCPUs, summing to 85 s.", "Its runs, timed or not, include those on the perfect crystal, and the semilocal search for the defect's structures."]}}